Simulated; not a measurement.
{"property": "capture of carriers at a defect's level", "host": "monoclinic HfO₂", "formula": "HfO2", "space_group": "P2_1/c", "defect": "F on a site of O next to Sc on a site of Hf", "symbol": "F_O–Sc_Hf", "level": "(+1/0)", "lies_on": "site 2 of O's 2 kinds (3 Hf at a mean 2.08 Å in the crystal)", "series": ["Capture at the levels of F_O–Sc_Hf in monoclinic HfO₂", "Capture at the (+1/0) level of F_O in monoclinic HfO₂, alone and with a neighbouring defect", "Capture at the (+1/0) level of Sc_Hf in monoclinic HfO₂, alone and with a neighbouring defect"], "method": "Every value is calculated by DFT, and not measured, in our plane-wave PAW DFT code. Each is under its method's name: the screened hybrid HSE06; DD-r²SCAN, which is r²SCAN with a share of 1/ε∞ = 0.22 of unscreened exact exchange; the middle-range hybrid HISS; or plain r²SCAN, whose gap is too narrow. The cell has 144 sites, on r²SCAN's lattice, with one mean-value k-point and smooth cutoffs centred on 510 eV (HSE06 and HISS) and 570 eV (DD-r²SCAN and r²SCAN). Each charge's start came from a search of many sites, shapes and spins in r²SCAN and HSE06, on an earlier build. HSE06 relaxed those starts. To find two states that a downhill path joins, one charge's structure is then given the other charge and relaxed. Each method relaxed both states at those spins, and followed each along the line through the minima, with closed shells kept unpolarised. Lower electronic states were searched for at both minima's structures, and not at the other points. The points take a looser SCF tolerance than the default, which moved a test's energy by under 0.2 meV. Where the carrier leaves its orbital on the defect, the difference of the two curves is extended as a straight line. Levels have Kumagai and Oba's correction (Phys. Rev. B 89, 195205), and count from that method's own band edges. The ions beyond the cell are added, as a second vibration that a point charge displaces, to the relaxation energies, Huang–Rhys factors, light, barriers and cross-sections. Cross-sections follow Alkauskas, Yan and Van de Walle (Phys. Rev. B 90, 075202), on each method's anharmonic curves. All take HSE06's electron–phonon coupling with the bands within 26 meV of the edge, uncorrected for the cell's charge, and a point charge's Sommerfeld factor at HSE06's harmonic mean mass. That analysis is by our own code. There is no spin–orbit coupling, dispersion term, vibrational entropy or narrowing of the gap by vibrations.", "lab_check": {"result": "This kind missed most of the marks that were set before it was compared with measurements. Only its levels passed. The figures are HSE06's, mostly for Si, Ge and GaN, and no gate oxide or silicon nitride was checked.", "levels": "Passed in HSE06 and DD-r²SCAN, and missed in the other two. 55 of 57 were found, and missed by 0.13 eV on average (10% of the gap), and by up to 0.67. DD-r²SCAN's missed by 0.13, HISS's by 0.18 and r²SCAN's by 0.28. Differences within a host missed by 0.14 eV, which is 90% of their mean size, though those over 0.2 eV had the right sign in 93% of pairs. The only three in oxides (Ga₂O₃ and ZnO) were all about 0.4 eV too shallow (34 to 71% of their depth). HSE06's gaps of GaN and AlN are 8% too narrow, and the other hybrids' 5 to 16% too wide. Oxides' gaps may be further off.", "relaxation_energies": "Missed. 20 were too large by 0.17 eV on average (53% of the measured mean), as an offset and not a factor, and the other hybrids' were larger still. In GaN about 0.07 eV of that comes from how the measured ones are defined. Changes within a host were good to 28%, and those over 0.1 eV had the right sign in 96% of pairs. Ten phonon energies were 37% too low, largely as they leave out the ions beyond the cell.", "light": "Missed. All 16 energies were too low, by 0.45 eV on average (17%; DD-r²SCAN's missed by 12% and HISS's by 11%) and by up to 1.3 in ZnO, though changes over 0.2 eV within a host all had the right sign. Ten widths in GaN were within 11% on average, but their order was unreliable.", "cross_sections": "Missed badly. 30 of 44 got a value. The 16 that release under three times their relaxation energy were off by a median factor of 10, and by up to 10⁵. The other 14 were off by a median factor of about 6,000, and by up to 10¹⁰ or more, nearly all too low, as were all 7 at attractive centres.", "barriers": "Missed. The cross-sections' own had a value for only 11, which missed by 0.02 eV on average, or as much as their size. Of the 16 classical barriers on the curves, 8 were under 0.1 eV, and the rest were 0.12 to 2.3 eV. So a high barrier or a small cross-section here doesn't show that the real capture is slow."}, "known_error": "A random sample, of 69 levels of 25 defects, was repeated in HSE06 in a cell about twice as large, at one k-point. In gaps over 2 eV the levels moved by 0.3% of the gap on average, the relaxation energies by 1.5% of their mean and the barriers by 5% of theirs. In narrower gaps those were 1.3%, 7% and 27%, the last mostly in a few cases. Cross-sections typically moved under twofold, but at worst by over 10⁵ (in Ge). By the later, fuller set of those repeats, about one in nine distances between the minima, and one in seven Huang–Rhys factors, moved by 10% or more. Searching 26 crossings in all coordinates changed their barriers by about 20% of their mean, and lowered 5 by over 0.1 eV. In a small cell, VASP's HSE06 repeated 172 sums of the two relaxation energies to 0.3% of their mean in the wider gaps, and to 0.5% in the narrower. In one more it ended in another electronic state, and was 55% higher. A barrier that rests on an extended curve is rough. Searching 61 defects again, with three times the random moves, found a lower state at 7 of their 183 stable charges (4%).", "definitions": "Q is the mass-weighted distance along the straight line from the higher charge's minimum (x = 0) to the lower's (x = 1). A charge's relaxation energy is its energy at the other's structure above its own minimum. Its phonon energy is from the cell's curvature along Q about that minimum, and its Huang–Rhys factor counts the phonons in its relaxation. A barrier on the curves is the least classical energy at which the two states meet, with the carrier at its band's edge. Tunnelling or a crossing off the line can make a real activation energy far lower, and a repulsive centre's field adds to it. Marcus's is (released − λ)²/4λ, for the mean relaxation energy λ, where the two are within twofold. A capture is inverted if it releases more than the final charge's relaxation energy. Light's energies are vertical ones, between the level and that band's edge. They're given where they lie in the gap and both charges keep the carrier on the defect, and don't show that it glows. A width is at half height, for a Gaussian. It takes one vibration along the line for all those in the cell, and so is narrower than they would give wherever soft and stiff ones both take part. A cross-section is for direct capture by many phonons alone, into one final structure, and is the coefficient over √(3kT/m), with the density-of-states mass. It leaves out capture through excited or hydrogen-like states, other vibrations, Auger capture and light, so a real one can be far larger. The carrier is taken to be in its band, though many oxides trap holes by themselves. A host's atom between the sites, with an empty site beside it, has sometimes just swung aside by about 1 Å, with its bonds whole. A small v is a vacancy.", "notes_with_values_in_HSE06_unless_they_name_another_method": ["In this host HSE06 traps a hole with no defect, about 0.11 eV from its band's edge. So a defect binds one only by as much as its level is deeper than that.", "Some of these results are doubtful; see the notes after them."], "band_gap_eV": {"HSE06": 5.72, "DD-r²SCAN": 6.58, "HISS": 6.58, "r²SCAN": 4.59}, "level_above_valence_band_eV": {"HSE06": 0.24, "DD-r²SCAN": 0.72, "HISS": 0.77}, "distance_between_the_minima_u½Å": {"HSE06": 2.87, "DD-r²SCAN": 3.0, "HISS": 3.1}, "longest_move_of_an_atom_Å": {"HSE06": 0.16, "DD-r²SCAN": 0.17, "HISS": 0.18}, "part_of_each_relaxation_energy_from_ions_beyond_the_cell_eV": 0.28, "states": [{"charge": 1, "net_spin_μB": 1, "structure_in_HSE06": "One Sc lies on a 7-fold site of Hf, with 6 O at 2.08 to 2.21 Å and 1 F at 2.18 Å. One F lies on a 3-fold site of O, with 2 Hf at 2.15 to 2.27 Å, 1 Sc at 2.18 Å and 5 O at 2.52 to 2.77 Å. Those two atoms are 2.18 Å apart.", "relaxation_is_a_rough_one_from_an_extended_curve_in": "HSE06, DD-r²SCAN and HISS", "relaxation_energy_eV": {"HSE06": 1.01, "DD-r²SCAN": 1.25, "HISS": 1.37}, "phonon_energy_meV": {"HSE06": 29, "DD-r²SCAN": 30, "HISS": 31}, "Huang_Rhys_factor": {"HSE06": 29.0, "DD-r²SCAN": 35.0, "HISS": 38.0}}, {"charge": 0, "net_spin_μB": 0, "structure_in_HSE06": "One Sc lies on a 7-fold site of Hf, with 6 O at 2.04 to 2.31 Å and 1 F at 2.19 Å. One F lies on a 3-fold site of O, with 2 Hf at 2.13 to 2.25 Å, 1 Sc at 2.19 Å and 4 O at 2.51 to 2.77 Å. Those two atoms are 2.19 Å apart.", "relaxation_energy_eV": {"HSE06": 1.3, "DD-r²SCAN": 1.4, "HISS": 1.5}, "phonon_energy_meV": {"HSE06": 33, "DD-r²SCAN": 33, "HISS": 34}, "Huang_Rhys_factor": {"HSE06": 34.0, "DD-r²SCAN": 37.0, "HISS": 39.0}}], "electron_capture": {"reaction": "F_O–Sc_Hf(+1) + e⁻ → F_O–Sc_Hf(0)", "centre": "attractive", "energy_released_eV": {"HSE06": 5.48, "DD-r²SCAN": 5.86, "HISS": 5.81}, "barrier_on_the_curves_eV": {"HSE06": "over 2.5", "DD-r²SCAN": "over 2.5", "HISS": "over 2.5"}, "Marcus's_barrier_eV": {"HSE06": "over 2.5", "DD-r²SCAN": "over 2.5", "HISS": "over 2.5"}, "emitted_light_eV": {"HSE06": 4.18, "DD-r²SCAN": 4.46, "HISS": 4.31}, "its_width_at_0_K_eV": {"HSE06": 0.57, "DD-r²SCAN": 0.57, "HISS": 0.58}, "doubts_on_the_cross_section": "In HSE06 the capture releases over three times its relaxation energy, where one vibration gives far too little, and other routes usually take over. An attractive centre often captures much faster through its hydrogen-like states.", "direct_multiphonon_cross_section_at_300_K_cm²": {"HSE06": "under 1e-24", "DD-r²SCAN": "under 1e-24", "HISS": "under 1e-24"}, "in_HSE06": {"coupling_eV_per_u½Å": 0.017, "coupling_taken_at": "F_O–Sc_Hf(+1)", "Sommerfeld_factor_at_300_K": 10.0}}, "hole_capture": {"reaction": "F_O–Sc_Hf(0) + h⁺ → F_O–Sc_Hf(+1)", "centre": "neutral", "energy_released_eV": {"HSE06": 0.24, "DD-r²SCAN": 0.72, "HISS": 0.77}, "barrier_rests_on_an_extended_curve_in": "HSE06, DD-r²SCAN and HISS", "barrier_on_the_curves_eV": {"DD-r²SCAN": 0.06, "HISS": 0.08}, "Marcus's_barrier_eV": {"HSE06": 0.18, "DD-r²SCAN": 0.07, "HISS": 0.08}, "absorbed_light_that_frees_the_carrier_eV": {"HSE06": 1.54, "DD-r²SCAN": 2.12, "HISS": 2.27}, "doubts_on_the_cross_section": "A value over 1.4e-14 cm² passes what s-wave scattering allows at 300 K, so it only shows that the capture is very fast.", "direct_multiphonon_cross_section_at_300_K_cm²": {"HSE06": 2.6e-16, "DD-r²SCAN": 1.4e-14, "HISS": 8.8e-15}, "its_range_among_the_hybrids_in_decades": 1.7, "in_HSE06": {"coupling_eV_per_u½Å": 0.068, "coupling_taken_at": "F_O–Sc_Hf(+1)", "Sommerfeld_factor_at_300_K": 1.0, "coefficient_at_300_K_cm³_per_s": 1.7e-09, "cross_section_cm²": {"150 K": 1.8e-17, "450 K": 9e-16}, "its_activation_energy_near_300_K_eV": 0.09}}, "agreement_between_methods": {"the_level_lies": {"in the gap's lower half": "HSE06, DD-r²SCAN and HISS"}, "the_lower_barrier_on_the_curves_is": {"the hole's": "HSE06, DD-r²SCAN and HISS"}, "the_electron's_capture_is": {"inverted": "HSE06, DD-r²SCAN and HISS"}, "the_hole's_capture_is": {"not inverted": "HSE06, DD-r²SCAN and HISS"}, "range_of_λ_among_the_hybrids_as_percent_of_its_mean": 21}, "atoms_in_HSE06": {"orbital_that_takes_the_carrier": "By Löwdin's projections at x = 0.5 and one k-point, which can make like atoms differ, it has 54% on O5 (mostly p), 8% on O9 (mostly p), 8% on O11 (mostly p) and 6% on O10 (mostly p), and 8% on the half of the atoms that is furthest from the defect.", "bonds_and_near_distances_that_change_most_Å_from_+1_to_0": ["Hf4–O5 2.167 → 2.019", "O12–Hf4 2.126 → 2.262", "Hf3–O5 2.235 → 2.104", "O5–Sc1 2.150 → 2.041", "O6–Sc1 2.206 → 2.311", "O1–Sc1 2.080 → 2.181"], "columns": "atom | place at x = 0, in Å from the defect's middle | move to x = 1, in Å | moments at x = 0 and 1, in μB | Bader charges likewise", "nearest_atoms": ["Sc1 | -0.72 -0.72 0.38 | 0.14 -0.08 0.01 | 0.01 0.00 | 2.19 2.19", "F1 | 0.72 0.72 -0.38 | -0.02 0.08 0.02 | 0.01 0.00 | -0.82 -0.82", "O1 | -2.16 0.44 1.33 | 0.03 -0.02 0.00 | 0.00 0.00 | -1.40 -1.41", "O2 | -1.64 -2.25 1.53 | 0.00 -0.02 0.01 | 0.01 0.00 | -1.39 -1.40", "O3 | -1.23 -2.17 -1.09 | 0.01 -0.02 0.00 | 0.00 0.00 | -1.40 -1.41", "O4 | 0.23 0.00 2.17 | 0.00 0.00 0.03 | 0.01 0.00 | -1.35 -1.35", "O5 | 1.11 -1.83 0.61 | 0.10 0.07 -0.01 | 0.77 0.00 | -0.85 -1.35", "Hf1 | 2.46 1.95 -0.10 | 0.01 0.00 0.00 | 0.00 0.00 | 2.78 2.78", "O6 | -1.61 0.39 -1.30 | 0.01 -0.01 -0.01 | 0.00 0.00 | -1.41 -1.41", "Hf2 | -0.13 1.50 -2.35 | 0.00 0.00 0.00 | 0.00 0.00 | 2.78 2.78", "O7 | 1.61 2.54 -1.95 | 0.01 0.00 -0.01 | 0.00 0.00 | -1.36 -1.37", "O8 | 1.08 -0.02 -2.99 | -0.01 -0.01 0.01 | 0.00 0.00 | -1.36 -1.36", "Hf3 | 1.93 -1.07 2.54 | -0.03 -0.05 -0.06 | 0.00 0.00 | 2.77 2.77", "O9 | 0.76 -2.62 3.15 | -0.01 -0.01 0.07 | 0.06 0.00 | -1.33 -1.36", "O10 | 1.61 -2.59 -1.95 | 0.01 -0.04 -0.06 | 0.04 0.00 | -1.34 -1.36", "O11 | 0.65 -4.33 -0.35 | -0.01 -0.04 -0.04 | 0.05 0.00 | -1.34 -1.36", "Hf4 | 2.44 -3.37 -0.15 | -0.09 0.10 0.04 | 0.01 0.00 | 2.77 2.77", "O12 | 3.45 -4.82 -1.32 | 0.00 -0.01 0.00 | 0.00 0.00 | -1.41 -1.41"]}, "curves_in_HSE06": {"columns": "x | Q in u½Å | the cell's energy in eV above its own minimum, of F_O–Sc_Hf(+1) | of F_O–Sc_Hf(0). Brackets mark a point that the curve leaves out, as one charge's electrons are changing their state there or before it, and a dash one that wasn't obtained.", "points": ["-1.68 | -4.82 | 2.605 | 6.803", "-1.24 | -3.56 | 1.404 | 4.833", "-0.82 | -2.36 | 0.607 | 3.251", "-0.43 | -1.23 | 0.160 | 2.027", "0.00 | 0.00 | 0.000 | 1.017", "0.25 | 0.72 | 0.049 | 0.580", "0.50 | 1.44 | 0.178 | 0.261", "0.75 | 2.15 | (0.295) | 0.066", "1.00 | 2.87 | (0.283) | 0.000", "1.36 | 3.92 | (0.413) | 0.147", "1.73 | 4.98 | (0.848) | 0.610", "2.10 | 6.04 | (1.618) | 1.410", "2.48 | 7.12 | (2.786) | 2.612"]}, "host_crystal": {"primitive_cell_Å": ["5.1136 0.0000 -0.0068", "0.0000 5.1816 0.0000", "-0.8647 0.0000 5.2237"], "supercell_matrix": [[-1, 2, -1], [1, 2, 1], [2, -1, -1]], "nearest_image_Å": 12.4, "means_over_directions_in_r²SCAN": {"optical_permittivity": 4.55, "static_permittivity": 17.6, "mean_longitudinal_optical_phonon_meV": 83}, "masses_of_one_band_and_valley_in_HSE06": {"electron": {"density_of_states": 1.6, "harmonic_mean": 1.3}, "hole": {"density_of_states": 3.1, "harmonic_mean": 2.7}}}, "notes_on_the_results": {"notes_with_values_in_HSE06_unless_they_name_another_method": ["In r²SCAN a carrier spread over the cell on relaxing, so there are no values.", "With no defect, this host traps two holes in HSE06 as an O–O bond, and this level is little deeper than that, if at all. "]}, "run_times": ["HSE06 relaxation and search for lower electronic states in our DFT code, 3 runs (144 atoms): 28 to 53 s each on one H100.", "HSE06 in our DFT code: both charges' relaxations, the points of both curves, and the searches for lower electronic states (144 atoms): 291 s on one H100.", "HSE06 relaxation of the perfect supercell, and band edges in the primitive cell, in our DFT code (144 atoms): 19 s on one H200.", "HSE06 electron–phonon couplings with the band edges in our DFT code (144 atoms): 130 s on one H100.", "DD-r²SCAN in our DFT code: both charges' relaxations, the points of both curves, and the searches for lower electronic states (144 atoms): 415 s on one H100.", "DD-r²SCAN relaxation of the perfect supercell, and band edges in the primitive cell, in our DFT code (144 atoms): 26 s on one H200.", "HISS in our DFT code: both charges' relaxations, the points of both curves, and the searches for lower electronic states (144 atoms): 369 s on one H100.", "HISS relaxation of the perfect supercell, and band edges in the primitive cell, in our DFT code (144 atoms): 49 s on one H200.", "r²SCAN in our DFT code: both charges' relaxations, the points of both curves, and the searches for lower electronic states (144 atoms): 1,341 s on 32 vCPUs (AMD EPYC 9755).", "r²SCAN relaxation of the perfect supercell, and band edges in the primitive cell, in our DFT code (144 atoms): 21 s on 32 vCPUs (AMD EPYC)."]}